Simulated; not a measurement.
{"fragment": "Ir(CH2CHCH2)(CO)3", "formula": "IrC6H5O3", "covered_by": "O*, 14 in the cell, or 7.7 a nm²", "face": "Ir(211)", "about": "Part of a network of reactions for the thermal atomic layer deposition of Ir on itself. The slab was cut from the crystal at rev-vdW-DF2's lattice (a = 3.859 Å), and is 8.5 Å thick, with its lowest 50% of atoms held. It has (111) terraces three atoms wide, between (100) steps. In rev-vdW-DF2's tests of this slab with Cl, CO and an adatom, a finer k-mesh than the energies' moved an energy of adsorption by up to 0.008 eV (0.4%), a wider cell (where the site was the same) by 0.009 eV (0.5%), and more held layers by 0.02 eV (1.2%), where the percentages are of those energies' mean size.", "method": "Plane-wave PAW DFT in our DFT code. rev-vdW-DF2 made the structures and vibrations, from starts that learned potentials proposed, and r²SCAN+rVV10, optB88-vdW and RPBE are single points on those structures. optB88-vdW is close kin to rev-vdW-DF2, so their agreement shows little. RPBE has no dispersion, so it binds large fragments too weakly, to the slab and to each other. A star marks what is adsorbed. Energies are electronic, with no zero-point energy unless they say so. PET-MAD ran with D3 dispersion. The slab is Ir120, with its lowest 60 atoms held, in a cell of 1.82 nm² by 27.5 Å, with a dipole correction. Its k-mesh is 2×2 shifted for structures and 2×2 shifted for energies, which are extrapolated from a Gaussian smearing of 0.2 eV. Each energy had a search for lower electronic states. rev-vdW-DF2's also tested for a magnet, and the other methods have spin only where it found one. In a bond or a structure the slab's atoms are marked (s) and the layer's (l), and z is from the slab's highest atom under the layer alone. Atoms count as bonded within 1.22 times the sum of their covalent radii plus 0.1 Å, and hollows of different stacking aren't told apart. Wavenumbers are with the slab held still, so by the reduced mass the stretch of a bond to one of its atoms is too low, by up to about half where that atom is much the lighter. The layer is held still too, so the stretch of a heavy atom's bond to one of its light atoms can be several times too low. The layer's copies are spectators, and whatever the equation names is added to them. Every structure has that same count, which stay whole on the slab but are arranged anew, and its energy is taken against the layer alone, as its own search arranged it, which needn't be the lowest way. What is added can squeeze the spectators into the rest of a small cell, which can cost more than on a wide face at this coverage. Only a metal atom that is added, bare or in a complex, may bond to spectators, and not if one of its ligands is their like. Any other bond to one counts as another species, and so as another step. Whether such a layer would form, or last at a process's temperature, isn't tested here.", "the_layer_alone_in_rev-vdW-DF2": {"copies_by_their_bonds": {"O to 2 Ir": 10, "O to 3 Ir": 4}}, "known_errors": ["Against 9 binding energies of H, O and small molecules on Ru, Rh and Ir, derived from measurements, the mean absolute error was 0.33 eV (29% of the mean size) in rev-vdW-DF2, 0.49 (43%) in r²SCAN+rVV10, 0.33 (29%) in optB88-vdW and 0.29 (25%) in RPBE. In rev-vdW-DF2, all of them were too strong. RPBE's error is mostly that of NH₃ and two alkanes, which it binds too weakly or not at all. In rev-vdW-DF2, 7 differences between them of over 0.2 eV (0.61 on average) were 25% off, and 100% had the right sign. So rev-vdW-DF2 missed our pass mark (0.2 eV and 25%, with differences under 50% off and 85% right in sign). Trends between faces are barely tested. No measured case had a halogen, a precursor or a large ligand, or was on Mo or a compound.", "In all 26 whole reactions that were checked against tabulated enthalpies (of metal halides, carbonyls and RuO₄), all four methods put the way from the gaseous precursor to the film too far uphill, by a mean 1.6 to 1.9 eV a molecule (47% to 57% of the mean size). Their spread doesn't show this error, and how it's shared among the steps is unknown.", "That check is of clean faces. Among spectators only two values were checked, water's binding among O on Ru and CO's barrier to burning among O on Rh (with 0.44 of a layer, against the measured 0.5), and the mean absolute error was 0.18 eV (20% of the mean size) in rev-vdW-DF2, 0.33 (37%) in r²SCAN+rVV10, 0.18 (21%) in optB88-vdW and 0.27 (30%) in RPBE. These are too few for a pass.", "A lower arrangement may exist. A fragment that is no step's reactant has seldom had such a start.", "Of 161 random states and tops on covered faces, a search twice as long from another seed found one lower by over 0.1 eV for 29 (18%), by 1.12 eV at most, and only a higher one for 25. It found one for 1 of the 2 that had none.", "In 14 random cases with no spin in the narrower cells, VASP's r²SCAN+rVV10 gave the saddles' heights over their two ends within 0.008 eV of this program's on average (1.0% of their mean size), and 0.04 eV at worst."], "search": "The learned potential PET-MAD relaxed 56 starts, and then 32 changes to the lowest. The starts brought the free molecule down onto the layer or into a hole in it, or took its poses from the clean face, so a lower form may lie behind a barrier. One more had DFT's state on the clean face, held while the spectators settled. Some were set aside, as it broke up (10 starts); it bonded to a spectator (1 start). Another learned potential relaxed the lowest again. DFT relaxed 6 of the proposed structures.", "reaction": "Ir(CH2CHCH2)(CO)3(g) → Ir(CH2CHCH2)(CO)3*", "its_energy_eV": {"covered": {"rev-vdW-DF2": -2.26, "r²SCAN+rVV10": -2.99, "optB88-vdW": -2.2, "RPBE": 0.53, "range": "3.52 eV, 176% of their mean size (0.79 eV without RPBE)", "signs": "differ, but only by RPBE's"}, "clean": {"rev-vdW-DF2": -4.56, "r²SCAN+rVV10": -5.27, "optB88-vdW": -4.42, "RPBE": -2.2}}, "rise_from_the_clean_face_eV": {"rev-vdW-DF2": 2.31, "r²SCAN+rVV10": 2.28, "optB88-vdW": 2.21, "RPBE": 2.73, "range": "0.52 eV, 22% of their mean size (0.10 eV without RPBE)", "signs": "agree"}, "entrance": "PET-MAD pressed the molecule through the layer onto the slab and lifted it off in several ways, and DFT relaxed only the highest point of the lowest one or two, with the height of its centre held and springs that keep its bonds from stretching far, which can raise it. A point whose layer then moved by over 0.8 Å is passed over, so the easiest way in may be lower. It lay 4.1 Å from the slab, and at -0.36 eV against the free molecule in rev-vdW-DF2. So no clear barrier over the gas was seen, but the potential may hide one further in. The layer moved by up to 0.4 Å in that relaxation, so a point further in may lie higher.", "in_rev-vdW-DF2": {"bonded": "Ir to 4 Ir; C to 1 Ir (×4)", "bonded_on_the_clean_face": "Ir to 4 Ir; C to 2 Ir; C to 1 Ir (×4)", "bonds_to_the_slab_Å": {"Ir1–Ir(s)": [2.72, 2.8, 2.85, 3.01], "C2–Ir(s)": [2.17], "C5–Ir(s)": [2.23], "C10–Ir(s)": [1.98], "C14–Ir(s)": [2.0]}, "own_bonds_Å": {"C2–C5": 1.42, "Ir1–C7": 2.2, "C5–C7": 1.48, "Ir1–C10": 2.13, "C10–O11": 1.18, "Ir1–C12": 1.86, "C12–O13": 1.15, "Ir1–C14": 2.17, "C14–O15": 1.17}, "bader_charge_e": 0.07, "bader_charges_e": {"Ir1": 0.45, "C2": -0.1, "C5": -0.1, "C7": -0.08, "C10": 0.84, "O11": -1.05, "C12": 1.02, "O13": -1.06, "C14": 0.85, "O15": -1.05}, "work_function_eV": {"the_layer_alone": 6.82, "with_it": 6.26}, "wavenumbers_cm-1": "37 55 80 85 97 111 115 153 200 220 244 255 310 345 354 376 389 408 443 453 465 480 498 533 576 779 799 894 906 975 1040 1089 1167 1209 1353 1422 1455 1814 1837 2030 2935 2969 3040 3057 3125", "to_the_nearest_spectators_Å": ["H3–O(l) 2.43", "H9–O(l) 2.46", "O11–O(l) 2.86"], "structure_Å": "Ir1 0.00 0.00 1.07; C2 -3.26 -0.58 2.02; H3 -4.34 -0.72 2.06; H4 -2.69 -1.39 2.48; C5 -2.76 0.75 2.00; H6 -3.52 1.54 2.10; C7 -1.37 1.15 2.35; H8 -1.11 0.97 3.40; H9 -1.19 2.21 2.12; C10 1.89 -0.98 1.23; O11 2.42 -1.45 2.17; C12 -0.23 -1.07 2.58; O13 -0.37 -1.76 3.49; C14 1.12 1.84 1.31; O15 1.34 2.41 2.31; Ir(s) -0.40 0.23 -1.61; Ir(s) 1.46 1.99 -0.66; Ir(s) 2.07 -0.74 -0.73; Ir(s) -2.58 -0.19 -0.01; O(l) -5.84 -0.82 0.14; O(l) -2.83 3.78 1.17; O(l) 4.79 -0.10 1.27"}, "doubts": ["Some of these results are doubtful; see the notes after them."], "notes_on_the_results": {"doubts": ["In rev-vdW-DF2 1 of 6 starts of Ir(CH2CHCH2)(CO)3* didn't stay as they were. The lowest of those became Ir(CH2CHCH2)(CO)2* + CO*, 1.41 eV below the given state, which may be short-lived.", "On PET-MAD 10 of 56 starts of Ir(CH2CHCH2)(CO)3* broke up, so it may split where it reaches the slab, as most of those starts put it in a ready hole in the layer. Its state is only the lowest that stayed whole.", "In rev-vdW-DF2 2 of 6 starts of Ir(CH2CHCH2)(CO)3* on the clean face didn't stay as they were. The lowest of those became Ir(CH2CHCH2)(CO)* + 2 CO*, 1.50 eV below the given state, which may be short-lived.", "On PET-MAD 45 of 112 starts of Ir(CH2CHCH2)(CO)3* on the clean face broke up, so it may split as it lands. Its state is only the lowest that stayed whole."]}, "run_times": ["a search for a fragment's layers with the learned potential PET-MAD (158 atoms): 4,424 s on 16 vCPUs (AMD EPYC).", "anneals by molecular dynamics, and relaxations with a learned potential, and not DFT (134 atoms): 85 s on one shared H100.", "relaxations with a learned potential, and not DFT, 2 runs (134 to 149 atoms): 1 to 2 s each on one shared H100.", "rev-vdW-DF2 relaxation of a slab in our DFT code, 10 runs (134 to 149 atoms): 183 to 1,726 s each on 16 vCPUs (AMD EPYC, Intel Xeon).", "rev-vdW-DF2 single point on a slab in our DFT code, with a search for lower electronic states, 7 runs (134 to 149 atoms): 111 to 1,178 s each on 16 vCPUs (AMD EPYC, Intel Xeon).", "a search for a fragment's poses with the learned potential PET-MAD (135 atoms): 3,996 s on 16 vCPUs (Intel Xeon).", "a search for a fragment's poses among spectators with the learned potential PET-MAD (149 atoms): 1,717 s on 16 vCPUs (Intel Xeon).", "a search for spectators' places around a held fragment with the learned potential PET-MAD (149 atoms): 230 s on 16 vCPUs (AMD EPYC).", "r²SCAN+rVV10 single point on a slab in our DFT code, with a search for lower electronic states, 4 runs (134 to 149 atoms): 451 to 1,239 s each on 16 vCPUs (AMD EPYC, Intel Xeon).", "optB88-vdW single point on a slab in our DFT code, with a search for lower electronic states, 4 runs (134 to 149 atoms): 163 to 332 s each on 16 vCPUs (Intel Xeon).", "RPBE single point on a slab in our DFT code, with a search for lower electronic states, 4 runs (134 to 149 atoms): 115 to 235 s each on 16 vCPUs (Intel Xeon).", "rev-vdW-DF2 force constants of an adsorbate by finite differences in our DFT code, 3 runs (149 atoms): 1,278 to 2,117 s each on 16 vCPUs (AMD EPYC, Intel Xeon).", "rev-vdW-DF2 relaxation with a molecule's height held in our DFT code, with the learned potential PET-MAD choosing the steps, 2 runs (149 atoms): 1,468 to 1,867 s each on 16 vCPUs (Intel Xeon)."]}